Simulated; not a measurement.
{"formula": "Sr2ZnGe", "space_group": "P2_1/m", "property": "electric field gradients and quadrupole couplings", "method": {"name": "r²SCAN", "program": "dft", "known_error": "In our tests on 74 crystals, 83 quadrupole couplings of various elements lay typically 10% from the measured ones, and within 25% four times in five, though small ones can be far off."}, "notes": ["The gradients are for atoms at rest. Vzz is the tensor's principal value of largest size. A coupling is the size of eQVzz/h, for the isotope's tabulated quadrupole moment Q (Stone, IAEA, INDC(NDS)-0833, 2021). A site's number counts its element's sites in the structure's order."], "caution": "The crystal's structure or ground state is in some doubt; see the notes after the results.", "values": {"sites": {"Sr1": {"Vzz_1e21_V_per_m2": -0.58, "asymmetry": 0.28, "isotope": "87Sr", "quadrupole_coupling_size_MHz": 4.24, "highest_NQR_line_MHz": 0.703}, "Sr2": {"Vzz_1e21_V_per_m2": -0.59, "asymmetry": 0.39, "isotope": "87Sr", "quadrupole_coupling_size_MHz": 4.37, "highest_NQR_line_MHz": 0.719}, "Zn": {"Vzz_1e21_V_per_m2": 11.8, "asymmetry": 0.19, "Vzz_axis": "along c", "isotope": "67Zn", "quadrupole_coupling_size_MHz": 34.9, "highest_NQR_line_MHz": 10.4}, "Ge": {"Vzz_1e21_V_per_m2": -2.22, "asymmetry": 0.26, "isotope": "73Ge", "quadrupole_coupling_size_MHz": 10.5, "highest_NQR_line_MHz": 1.74}}}, "structure": {"cell": {"a": 6.528, "b": 4.437, "c": 8.758, "beta": 109.84}, "sites": [["Sr", "2e", 0.2106, 0.25, 0.4239], ["Sr", "2e", 0.2227, 0.25, 0.9339], ["Zn", "2e", 0.6146, 0.25, 0.7759], ["Ge", "2e", 0.6362, 0.25, 0.2851]], "relaxed_in": "r²SCAN", "starting_structure": "a calculated one from the Alexandria database"}, "ground_state": {"method": "r²SCAN", "program": "dft", "energy_above_hull_meV_per_atom": 39, "magnetic_order": "none"}, "notes_on_the_results": {"notes": ["The remaining notes are on the crystal's structure and ground state.", "In r²SCAN, a gap as narrow as this crystal's is often half the real one, or less."]}, "run_times": {"this_property": ["r²SCAN single point with electric field gradients (8 atoms, 168 k-points): 19 s on 4 vCPUs (AMD EPYC)."]}}